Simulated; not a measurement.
{"formula": "ScAgSb2", "space_group": "P4/nmm", "property": "plasma frequency and Fermi velocity", "method": {"name": "r²SCAN", "program": "The DFT code and BoltzTraP2 26.3.1", "known_error": "In our tests on 28 metals, its plasma frequencies missed the measured ones by 13% in the median and were mostly too high, most of all in the magnets Fe and FeSn, at 1.7 and 2.6 times the measured."}, "notes": ["BoltzTraP2 interpolated the bands from 4752 irreducible k-points. The sums over the Fermi surface are at 300 K, without spin–orbit coupling. The plasma frequency is Drude's, unscreened. All electrons are taken to have one mean free path λ, which isn't calculated. Correlations that make electrons heavier are left out."], "values": {"plasma_frequency_eV": 4.53, "rms_fermi_velocity_1e5_m_per_s": 7.75, "resistivity_times_mean_free_path_1e-16_ohm_m2": 21.6, "lowest_plasma_frequency_eV": 2.42, "highest_plasma_frequency_eV": 5.27, "resistivity_times_mean_free_path_along_best_axis_1e-16_ohm_m2": 16.7, "resistivity_times_mean_free_path_along_worst_axis_1e-16_ohm_m2": 53.8}, "structure": {"origin_choice": 2, "cell": {"a": 4.181, "c": 10.442}, "sites": [["Sc", "2c", 0.25, 0.25, 0.2723], ["Ag", "2a", 0.75, 0.25, 0], ["Sb", "2b", 0.75, 0.25, 0.5], ["Sb", "2c", 0.25, 0.25, 0.8089]], "relaxed_in": "r²SCAN", "starting_structure": "a calculated one from the Alexandria database"}, "ground_state": {"method": "r²SCAN", "program": "dft", "energy_above_hull_meV_per_atom": 62, "magnetic_order": "none"}, "notes_on_the_results": {"notes": ["The plasma frequency is 5.27 eV in the ab plane and 2.42 along c, with a root mean square of 4.53. On their own k-mesh, these sums have 0.30 states per eV and atom at the Fermi level.", "The resistivity times λ is 16.7 × 10⁻¹⁶ Ω m² in the ab plane and 53.8 along c, with a harmonic mean of 21.6."]}, "run_times": {"this_property": ["r²SCAN single point with band energies, 2 runs (8 atoms, 256 k-points): 15 s (bands at 50 k-points) and 19 s (bands at 126 k-points) on 4 vCPUs (AMD EPYC).", "r²SCAN single point with band energies, 12 runs (8 atoms, 256 k-points): from 7 s (bands at 320 k-points) to 30 s (bands at 1,584 k-points) on 16 vCPUs (AMD EPYC), summing to 3.6 min.", "BoltzTraP2, band interpolation and Boltzmann transport, 5 runs (8 atoms): from 5 s (4 bands, 50 irreducible k-points) to 25 s (5 bands, 1,768 irreducible k-points) on 4 vCPUs (AMD EPYC), summing to 51 s.", "BoltzTraP2, band interpolation and Boltzmann transport (8 atoms, 5 bands, 4,752 irreducible k-points): 1.7 min on 32 vCPUs (Intel Xeon).", "Together these used 2.0 vCPU-hours."]}}